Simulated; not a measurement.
{"material": "amorphous Hf₄₀Ta₂₃Te₃₇ oxide", "family": "optical oxide films and glasses", "design": {"base": "Hf", "second": "Ta", "second_percent": 23, "third": "Te", "third_percent": 37, "fourth": null, "fourth_percent": 0}, "nominal_atomic_percent": {"Hf": 12.84, "O": 67.9, "Ta": 7.38, "Te": 11.88}, "method": "One cell of this glass, which learned potentials quenched from the melt and DFT then relaxed. One cell's values scatter about the glass's. Springs kept the hot anions from pairing. So fast a quench leaves more disorder than a real glass has, and the composition may really crystallise or unmix. VASP then calculated the cells in r²SCAN+rVV10 at one k-point, without spin. A cell counts as relaxed if no force is over 0.15 eV/Å. A learned potential proposes how the ions follow a strain or a field, and directions in which it slides are pinned. That can leave one cell's modulus a fifth too high. The moduli are Voigt's averages, an upper bound. Neighbours are counted within 1.32 times the cation's usual distance to its three nearest anions, and their means are over the cations. The mean bond length averages each kind of bond's median. The formation energy is from the elements' crystals and molecules, whose runs had their own cutoff and k-meshes, with no correction. The electrons' responses are plain r²SCAN's. The spectrum is of independent electrons on a finer mesh, with the empty bands raised by HSE06's shift. Tauc's line is fitted where α is 30,000 to 200,000 per cm, and no gap is given where it ends well below the cells' lowest transitions. The index is at 633 nm, from ε∞ in a finite field, with that spectrum's dispersion.", "check_against_measurements": {"summary": "Against measurements on dense films and bulk glasses of oxides and oxynitrides, this method's mean error, and its root-mean-square error in a change, were: density 1% low and 5% (45 cases); Young's modulus 18% low and 21% (29 cases); index 1% high and 3% (34 cases); dielectric constant κ 3% low and 37% (76 cases); Tauc gap 13% low and 23% (31 cases, and 1 with no value). Over amorphous materials of all sorts, they were 1% high and 2% for 50 bond lengths, and 1% high and 13% for 53 coordination numbers. No formation energy or thermal conductivity was compared.", "properties": {"density": {"bar": "met", "least_change_taken_as_resolved": "12%"}, "Young's modulus": {"bar": "missed, with an error in a change of 21% (23% among films), against a bar of 11% and 64% for predicting no change", "least_change_taken_as_resolved": "26%"}, "refractive index": {"bar": "missed, with an error in a change of 4.1% among films, against a bar of 3.5% and 19% for predicting no change", "least_change_taken_as_resolved": "7%"}, "dielectric constant κ": {"bar": "missed, with an error in a change of 37% (45% among films), against a bar of 15% and 90% for predicting no change", "least_change_taken_as_resolved": "57%"}, "Tauc gap": {"bar": "missed, with an error in a change of 23%, against a bar of 9% and 39% for predicting no change", "least_change_taken_as_resolved": "26%"}, "mean bond length": {"bar": "missed, with an error in a change of 2.7% among films, against a bar of 2% and 22% for predicting no change", "least_change_taken_as_resolved": "4%"}, "mean coordination number": {"bar": "missed, with an error in a change of 13% (15% among films), against a bar of 10% and 69% for predicting no change", "least_change_taken_as_resolved": "17%"}}}, "atoms_in_the_cell": {"Hf": 13, "O": 70, "Ta": 8, "Te": 12}, "density_g_per_cm3": 7.03, "youngs_modulus_gpa": 81.219, "mean_coordination": 5.273, "mean_bond_length_angstrom": 2.024, "formation_energy_ev_per_atom": -2.594, "bulk_modulus_gpa": 54.502, "shear_modulus_gpa": 32.445, "failures": [], "structure_from_the_learned_potential": {"cubic_cell_side_angstrom": 11.492, "positions_angstrom": {"Hf": [[6.643, 0.596, 0.938], [10.255, 0.299, 11.345], [7.743, 10.112, 3.055], [8.221, 2.709, 6.342], [6.431, 3.772, 8.913], [5.632, 9.837, 6.364], [1.463, 0.106, 9.297], [2.957, 6.274, 7.776], [2.684, 0.852, 0.661], [11.458, 4.432, 5.288], [4.75, 3.332, 0.225], [5.138, 0.904, 9.198], [8.381, 3.41, 0.082]], "O": [[8.649, 7.677, 0.604], [4.806, 4.711, 1.727], [2.926, 1.097, 4.895], [2.556, 6.467, 3.522], [6.549, 4.232, 10.849], [7.948, 0.645, 2.655], [0.562, 8.309, 3.096], [2.526, 4.528, 8.755], [7.422, 9.58, 7.531], [4.31, 8.298, 7.658], [8.337, 1.329, 0.075], [10.366, 2.478, 10.898], [5.508, 5.997, 3.856], [8.978, 8.28, 5.486], [5.048, 5.304, 8.088], [7.603, 10.152, 0.947], [11.471, 5.502, 3.608], [10.614, 9.089, 7.368], [0.484, 6.03, 10.304], [6.592, 2.804, 1.355], [9.43, 5.117, 11.217], [10.877, 6.484, 6.018], [10.949, 0.609, 9.256], [2.686, 2.842, 0.218], [9.154, 10.455, 10.262], [9.42, 7.835, 9.767], [9.709, 9.825, 3.273], [0.935, 0.352, 11.244], [11.016, 7.027, 1.179], [2.075, 1.475, 8.049], [7.309, 10.198, 5.064], [1.431, 7.518, 7.571], [2.117, 9.781, 8.785], [4.723, 10.743, 8.037], [7.342, 4.524, 7.182], [0.263, 11.412, 4.624], [4.689, 1.378, 0.807], [4.56, 8.876, 4.978], [10.764, 9.876, 0.7], [3.328, 10.421, 1.123], [7.356, 5.512, 1.833], [9.07, 3.342, 2.043], [3.349, 5.069, 11.118], [8.929, 1.746, 4.789], [4.295, 8.322, 2.498], [5.706, 10.818, 2.585], [0.121, 3.322, 8.274], [6.413, 2.684, 5.441], [3.303, 0.373, 10.133], [10.54, 0.711, 1.887], [4.743, 2.835, 9.726], [9.714, 4.089, 6.112], [5.238, 0.158, 5.684], [1.065, 2.733, 5.76], [3.905, 6.413, 5.954], [2.22, 7.34, 0.904], [8.34, 5.837, 4.544], [1.845, 1.094, 2.461], [3.816, 3.021, 6.596], [9.221, 1.531, 7.567], [6.193, 0.054, 10.524], [4.661, 2.749, 3.542], [3.215, 7.289, 9.743], [1.177, 4.858, 1.272], [8.485, 3.367, 9.365], [6.485, 1.958, 8.072], [6.638, 6.989, 6.36], [1.643, 5.024, 6.464], [11.215, 2.719, 3.756], [7.262, 8.128, 2.998]], "Ta": [[10.174, 2.389, 8.959], [10.31, 6.68, 10.972], [0.923, 6.513, 2.376], [2.029, 3.259, 7.402], [9.54, 1.874, 3.018], [4.157, 7.172, 4.121], [4.669, 1.914, 5.257], [1.187, 1.395, 4.206]], "Te": [[5.698, 5.313, 6.263], [8.506, 6.807, 2.566], [8.861, 9.998, 6.387], [11.423, 10.084, 2.461], [3.776, 6.871, 0.076], [6.149, 4.084, 2.914], [8.042, 9.047, 10.785], [0.302, 8.157, 6.231], [1.424, 4.306, 10.983], [8.688, 6.492, 6.27], [3.902, 9.3, 9.195], [3.952, 10.162, 2.87]]}}, "structure_relaxed_by_dft": {"cubic_cell_side_angstrom": 11.488, "positions_angstrom": {"Hf": [[6.625, 0.603, 0.943], [10.231, 0.295, 11.341], [7.747, 10.099, 3.054], [8.206, 2.696, 6.351], [6.417, 3.779, 8.915], [5.629, 9.8, 6.378], [1.449, 0.075, 9.306], [2.948, 6.25, 7.768], [2.67, 0.84, 0.662], [11.454, 4.457, 5.296], [4.729, 3.334, 0.222], [5.132, 0.906, 9.192], [8.37, 3.422, 0.087]], "O": [[8.642, 7.674, 0.598], [4.796, 4.7, 1.735], [2.904, 1.104, 4.913], [2.565, 6.492, 3.501], [6.532, 4.253, 10.846], [7.932, 0.642, 2.658], [0.554, 8.317, 3.07], [2.537, 4.518, 8.765], [7.432, 9.587, 7.546], [4.357, 8.307, 7.661], [8.333, 1.331, 0.077], [10.361, 2.486, 10.91], [5.519, 5.952, 3.854], [8.988, 8.28, 5.522], [5.048, 5.316, 8.08], [7.623, 10.152, 0.946], [0.006, 5.522, 3.609], [10.647, 9.095, 7.348], [0.479, 6.03, 10.275], [6.58, 2.803, 1.337], [9.435, 5.118, 11.216], [10.888, 6.483, 6.054], [10.935, 0.609, 9.269], [2.667, 2.834, 0.208], [9.13, 10.447, 10.256], [9.382, 7.852, 9.754], [9.713, 9.818, 3.275], [0.924, 0.331, 11.249], [11.024, 7.037, 1.15], [2.046, 1.465, 8.077], [7.318, 10.176, 5.073], [1.464, 7.549, 7.537], [2.148, 9.768, 8.763], [4.727, 10.735, 8.041], [7.328, 4.522, 7.17], [0.224, 11.424, 4.622], [4.67, 1.384, 0.825], [4.577, 8.874, 4.956], [10.72, 9.875, 0.713], [3.349, 10.416, 1.116], [7.337, 5.506, 1.822], [9.045, 3.356, 2.056], [3.34, 5.069, 11.123], [8.912, 1.733, 4.793], [4.338, 8.318, 2.474], [5.706, 10.798, 2.568], [0.117, 3.337, 8.275], [6.402, 2.662, 5.454], [3.293, 0.36, 10.13], [10.529, 0.717, 1.893], [4.741, 2.83, 9.726], [9.708, 4.08, 6.112], [5.223, 0.121, 5.667], [1.075, 2.765, 5.754], [3.924, 6.411, 5.942], [2.229, 7.341, 0.878], [8.361, 5.844, 4.55], [1.834, 1.075, 2.466], [3.818, 2.991, 6.625], [9.225, 1.52, 7.565], [6.185, 0.061, 10.526], [4.658, 2.756, 3.547], [3.226, 7.287, 9.734], [1.173, 4.854, 1.268], [8.47, 3.369, 9.368], [6.485, 1.959, 8.065], [6.645, 6.992, 6.359], [1.665, 5.038, 6.482], [11.194, 2.74, 3.757], [7.272, 8.11, 2.984]], "Ta": [[10.165, 2.389, 8.961], [10.303, 6.689, 10.944], [0.937, 6.525, 2.353], [2.03, 3.242, 7.414], [9.522, 1.876, 3.018], [4.18, 7.161, 4.106], [4.663, 1.895, 5.258], [1.167, 1.407, 4.209]], "Te": [[5.701, 5.331, 6.262], [8.503, 6.788, 2.535], [8.858, 10.0, 6.393], [11.417, 10.086, 2.453], [3.782, 6.86, 0.057], [6.139, 4.075, 2.912], [8.026, 9.044, 10.777], [0.319, 8.162, 6.212], [1.402, 4.303, 10.978], [8.697, 6.482, 6.27], [3.916, 9.299, 9.192], [3.959, 10.142, 2.856]]}}, "run_times": ["melt and quench on the learned potential PET-MAD-S 1.6 (with VASP's single points, to correct its pressure), 6 runs (96 to 103 atoms): 6,931 to 12,001 s each on 4 vCPUs (AMD EPYC).", "r²SCAN+rVV10 relaxation in VASP, 6 runs (96 to 103 atoms): 435 to 1,520 s each on 16 vCPUs (AMD EPYC).", "r²SCAN response to a field in VASP, 4 runs (96 to 103 atoms): 995 to 2,765 s each on 16 vCPUs (AMD EPYC, Intel Xeon).", "r²SCAN+rVV10 force constants in VASP, 4 runs (96 to 103 atoms): 605 to 895 s each on 16 vCPUs (AMD EPYC, Intel Xeon).", "r²SCAN+rVV10 elastic constants in VASP, 6 runs (96 to 103 atoms): 1,066 to 1,827 s each on 16 vCPUs (AMD EPYC).", "HSE06 levels in VASP, 4 runs (96 to 103 atoms): 241 to 293 s each on 16 vCPUs (AMD EPYC, Intel Xeon).", "r²SCAN optical spectrum in VASP, 4 runs (96 to 103 atoms): 460 to 1,073 s each on 16 vCPUs (AMD EPYC, Intel Xeon)."]}